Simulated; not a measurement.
{"series": "added X (1.2 per nm², or 1/12 for each (1×1) cell of the unreconstructed face), on bare Ag(111)", "what_changes": "the halogen X", "about": "These values are gathered from the members' own records, and the series may have further members that aren't given here. A pair of members is compared in the methods that have both. The methods disagree on it if two put it in opposite orders, each by more than any stated margin, and it's otherwise too close to tell if one is within that margin. Signs are counted likewise. A percentage is null where the mean size is within the margin. Agreement between methods doesn't show that they're right.", "quantities": [{"quantity": "the mean energy of 1/2 X₂(g) → X(surface), in eV"}, {"quantity": "the change of the work function, in eV", "methods_and_checks": ["r²SCAN+rVV10, on the lowest structures that a search on learned potentials and DFT's relaxations found. A mean or a change counts from the starting surface. RPBE and rev-vdW-DF2 are single points on the r²SCAN+rVV10 structures and lattice, and of those only rev-vdW-DF2 has dispersion. The cell keeps the untreated lattice, so a modified layer can be strained. Energies have no zero-point, thermal or spin–orbit terms, and none is a barrier. Against measurements, r²SCAN+rVV10 overbound atoms on metals by a mean 12% of their bonds (28% for halogens), where RPBE erred by 5%, and its shifts of levels were off by 38%. Both missed our marks."], "agreement": {"margin": 0.03, "all methods": {"on_each_pair's_order": {"agree": 4, "disagree": 0, "too_close_to_tell": 2}}, "RPBE against r²SCAN+rVV10": {"on_each_pair's_order": {"agree": 4, "disagree": 0, "too_close_to_tell": 2}, "mean_difference": 0.0075, "mean_absolute_difference_as_percent_of_the_mean_size": 2.5}, "rev-vdW-DF2 against r²SCAN+rVV10": {"on_each_pair's_order": {"agree": 4, "disagree": 0, "too_close_to_tell": 2}, "mean_difference": -0.03, "mean_absolute_difference_as_percent_of_the_mean_size": 9.8}}}, {"quantity": "the energy to take off Ag(g), in eV", "methods_and_checks": ["r²SCAN+rVV10. Each value is one local removal from the lowest structure that a search found, with ligands from within 5 Å. What stays behind was only relaxed, so a value is an upper bound, and can jump by several eV between members with the atom that was within reach and how well its hole heals. All the methods share those structures, so their agreement doesn't make such a jump a trend in etching. None has been checked against a measurement. RPBE and rev-vdW-DF2 are single points on the r²SCAN+rVV10 structures and lattice, and of those only rev-vdW-DF2 has dispersion. The cell keeps the untreated lattice, so a modified layer can be strained. Energies have no zero-point, thermal or spin–orbit terms, and none is a barrier."], "agreement": {"margin": 0.03, "all methods": {"on_each_pair's_order": {"agree": 2, "disagree": 0, "too_close_to_tell": 4}}, "RPBE against r²SCAN+rVV10": {"on_each_pair's_order": {"agree": 2, "disagree": 0, "too_close_to_tell": 4}, "mean_difference": -1.36, "mean_absolute_difference_as_percent_of_the_mean_size": 37.3}, "rev-vdW-DF2 against r²SCAN+rVV10": {"on_each_pair's_order": {"agree": 6, "disagree": 0}, "mean_difference": -0.47, "mean_absolute_difference_as_percent_of_the_mean_size": 12.9}}}, {"quantity": "the energy to take off AgX(g), in eV", "methods_and_checks": ["r²SCAN+rVV10. Each value is one local removal from the lowest structure that a search found, with ligands from within 5 Å. What stays behind was only relaxed, so a value is an upper bound, and can jump by several eV between members with the atom that was within reach and how well its hole heals. All the methods share those structures, so their agreement doesn't make such a jump a trend in etching. None has been checked against a measurement. RPBE and rev-vdW-DF2 are single points on the r²SCAN+rVV10 structures and lattice, and of those only rev-vdW-DF2 has dispersion. The cell keeps the untreated lattice, so a modified layer can be strained. Energies have no zero-point, thermal or spin–orbit terms, and none is a barrier."], "agreement": {"margin": 0.03, "all methods": {"on_each_pair's_order": {"agree": 0, "disagree": 0, "too_close_to_tell": 3}}, "RPBE against r²SCAN+rVV10": {"on_each_pair's_order": {"agree": 0, "disagree": 0, "too_close_to_tell": 3}, "mean_difference": -1.92, "mean_absolute_difference_as_percent_of_the_mean_size": 48.5}, "rev-vdW-DF2 against r²SCAN+rVV10": {"on_each_pair's_order": {"agree": 2, "disagree": 0, "too_close_to_tell": 1}, "mean_difference": -0.633, "mean_absolute_difference_as_percent_of_the_mean_size": 16.0}}}]}